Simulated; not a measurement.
{"formula": "Ho2CuB4O10", "space_group": "P2_1/c", "property": "magnetic ordering temperature, exchange couplings and magnons", "method": {"name": "r²SCAN+U (U = 3 eV on Cu) fit to collinear orders' energies, with a classical Monte Carlo", "program": "Our DFT code and UppASD 6.0.2", "known_error": "Our tests had too few crystals with such spins to give its error."}, "notes": ["These values belong to the calculated collinear order, which may well not be the real one, and another order would have others.", "The couplings are from the energies of collinear orders, with the relaxed crystal held. 13 runs were made, in cells of up to 68 atoms. The k-meshes have 16 to 36 points.", "Without a U, this fit gave KCuF₃ five times its measured temperature, so with spins on Cu its temperatures may be far too high.", "The Curie–Weiss temperature is much rougher than an ordering temperature, and can have the wrong sign where couplings compete.", "A coupling's neighbours are the number of such pairs that an atom of its first site has, on average.", "With the same couplings, quantum spins S would have mean-field and Curie–Weiss temperatures (S + 1)/S times as large as these classical ones.", "With a U the couplings and magnons may still be too strong. Classical spins order too low, which can hide that in the temperature.", "The remaining notes are on the crystal's structure and ground state.", "Ho is calculated as trivalent, with its 4f electrons held in the core, so their moment and levels are left out. Its PAW file is pslibrary's, regenerated with an added f projector that was set by agreement with VASP.", "In our tests on ten oxides and oxychlorides of divalent Cu, the gap in r²SCAN with a U missed measured ones by 0.4 eV on average, and was from 1.0 too narrow to 0.4 too wide.", "r²SCAN+U can choose the wrong magnetic order, or give one to a crystal that really has none."], "caution": "Some of these results are doubtful; see the notes after them.", "values": {"curie_temperature_without_4f_moments_K": 0.15, "mean_field_temperature_without_4f_moments_K": 0.84, "curie_weiss_temperature_without_4f_moments_K": 0.84, "model_keeps_the_order": true, "magnon_bandwidth_meV": 0.87, "mean_spins_with_what_they_induce_μB": {"Cu": 1.0}, "chief_couplings": [{"pair": "Cu–Cu", "distance_Å": 4.54, "neighbours": 2, "J_meV": 0.11}, {"pair": "Cu–Cu", "distance_Å": 5.89, "neighbours": 4, "J_meV": 0.0}, {"pair": "Cu–Cu", "distance_Å": 8.53, "neighbours": 2, "J_meV": 0.0}]}, "structure": {"cell": {"a": 4.543, "b": 7.223, "c": 9.3, "beta": 90.45}, "sites": [["Ho", "4e", 0.003, 0.1038, 0.6657], ["Cu", "2a", 0, 0, 0], ["B", "4e", 0.4634, 0.7326, 0.0815], ["B", "4e", 0.4697, 0.0978, 0.1614], ["O", "4e", 0.2155, 0.5902, 0.3355], ["O", "4e", 0.2332, 0.6107, 0.0419], ["O", "4e", 0.3226, 0.5884, 0.6386], ["O", "4e", 0.3388, 0.1662, 0.2992], ["O", "4e", 0.3529, 0.2195, 0.0454]], "relaxed_in": "r²SCAN+U (U = 3 eV on Cu)", "starting_structure": "a measured one from the Crystallography Open Database"}, "ground_state": {"method": "r²SCAN+U", "program": "our DFT code", "energy_above_hull_meV_per_atom": 0, "magnetic_order_without_4f_moments": "ferromagnetic", "kind_of_order_is_decided_in_this_method": false}, "notes_on_the_results": {"notes": ["They are fitted to E = −Σ J e·e over pairs of unit vectors, so a positive J favours parallel spins. There are 5 couplings, out to 8.5 Å, which take in those of longer bonds. Of the couplings, 2 are too small to tell from none, and taken as none. The fit has no separate term for one bond within that reach. The fit misses the energies by 0.00 meV per spin, where those energies span 0.22 meV per spin. The 4f spins of Ho are left out, since those electrons are held in the core. So these results are for the other spins alone. In the real crystal the 4f spins couple to those, which can change the order, its temperature and its magnons, most where the other spins' own couplings are weak.", "All of one atom's couplings add up to: Cu +0.22 meV.", "This order isn't quite stable in the model, but cooling it in UppASD finds nothing that is lower by a thousandth of its energy.", "In one direction its order has next to no stiffness, since its layers or chains are hardly coupled or since couplings cancel, and a lone layer or chain of such spins never quite orders. So the Monte Carlo's figure is only an estimate: the temperature at which the order spreads across the finite sample that was simulated, or across one of its layers. Whether and where the real crystal orders would depend on its anisotropy and on quantum fluctuations, which are left out.", "The magnons are from linear spin-wave theory without anisotropy, and some spins twist almost freely, at least in one direction, so no stiffness is given for the long waves.", "The remaining notes are on the crystal's structure and ground state.", "The magnetic order is undecided, since the lowest states are too close to rank with confidence."]}, "run_times": {"this_property": ["Our DFT code, r²SCAN+U single point, 13 runs (spin-polarised): from 12 s (34 atoms, 36 k-points) to 48 s (68 atoms, 24 k-points) on 16 vCPUs (AMD EPYC), summing to 7.1 min.", "UppASD, classical Heisenberg Monte Carlo temperature scan with the model's ground state and spin waves (2 spins and 8 couplings per cell, supercells of some thousands of spins): 23 s on 16 vCPUs (AMD EPYC).", "Together these used 2.0 vCPU-hours."]}}